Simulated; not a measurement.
{"material": "amorphous Sc₀.₆Nb₀.₄O₁.₉ on GaN", "family": "amorphous insulators on GaN and silicon carbide", "design": {"channel": "GaN", "host": "Sc", "guest": "Nb", "share": 0.4, "nitrogen": 0}, "what": "one periodic stack of amorphous Sc₀.₆Nb₀.₄O₁.₉ and GaN(0001), with two interfaces", "formula": "Ga120Nb15Sc23H18N120O81", "method": "Quenched from the melt with the learned potential PET-MAD, and partly relaxed in r²SCAN with the channel's inner planes held. The barriers use this stack's line-up, HSE06 edges for the channel, and dielectric-dependent PBE0 edges for the vibrating glass. The channel is two mirrored halves, whose backs are capped with hydrogen and face each other across a gap.", "check_against_measurements": {"summary": "Barriers for holes were compared with 18 photoemission values from three groups, mostly of simple oxides on GaN. A change of insulator within one group's values was 0.63 eV off, against 1.03 eV for predicting no change, but among the metal oxides alone it was hardly better than predicting no change. Barriers for electrons failed the same check (1.6 eV off, no better than no change), and oxynitrides, the interface's own dipole and the other properties are unchecked.", "properties": {"barrier for holes": {"bar": "missed, with an error in a change of 0.63 eV, where 0.5 was allowed and predicting no change gives 1.03", "least_change_taken_as_resolved": "0.65 eV"}}, "failed": {"barrier for electrons": "an error in a change of 1.63 eV, against a bar of 0.50 and 1.60 for predicting no change"}}, "caveats": ["The hybrid's gaps of these glasses can miss those of real films by about 2 eV either way. Silica's is 9.9 eV against a measured 8.9 (Afanas'ev and Stesmans, 2000), and MgO's barriers on GaN are 2.3 eV for holes and 0.1 for electrons, against a measured 1.2 and 2.8 (Supardan and colleagues, 2019)."], "caution": "Some of these results are doubtful; see the notes after them.", "quench_ps": 14.1, "barriers_ev": {"electrons": 1.132, "holes": 1.403}, "r2scan_gap_at_one_k_point_ev": 2.371, "largest_force_left_ev_angstrom": 0.102, "structure_from_learned_potential": {"lattice_angstrom": [[9.567, 5.524, 0.0], [-9.567, 5.524, 0.0], [0.0, 0.0, 47.004]], "sites_fractional": [["Ga", 0.0045, 0.4994, 0.5948], ["Ga", 0.1666, 0.8308, 0.5952], ["Ga", 0.9964, 0.0027, 0.596], ["Ga", 0.1704, 0.3303, 0.5981], ["Ga", 0.3318, 0.6668, 0.5969], ["Ga", 0.3357, 0.1656, 0.5963], ["Ga", 0.4994, 0.4969, 0.5981], ["Ga", 0.665, 0.8322, 0.5982], ["Ga", 0.5014, 0.9985, 0.5968], ["Ga", 0.6722, 0.3341, 0.5977], ["Ga", 0.8364, 0.6704, 0.5972], ["Ga", 0.8303, 0.1634, 0.5951], ["N", 0.1675, 0.6665, 0.5817], ["N", 0.3335, 0.9978, 0.5833], ["N", 0.1679, 0.1641, 0.5831], ["N", 0.3334, 0.4999, 0.5842], ["N", 0.4997, 0.8313, 0.5833], ["N", 0.5038, 0.3329, 0.5836], ["N", 0.6665, 0.666, 0.5839], ["N", 0.8288, 0.9965, 0.5825], ["N", 0.6659, 0.1662, 0.5824], ["N", 0.8366, 0.5027, 0.5839], ["N", 0.0019, 0.8369, 0.5832], ["N", 0.0028, 0.3295, 0.5834], ["Ga", 0.1673, 0.6668, 0.5409], ["Ga", 0.3336, 0.9999, 0.5417], ["Ga", 0.1669, 0.1664, 0.5417], ["Ga", 0.3335, 0.5, 0.5423], ["Ga", 0.5003, 0.8331, 0.5419], ["Ga", 0.501, 0.3337, 0.5421], ["Ga", 0.6663, 0.6667, 0.5423], ["Ga", 0.8321, 0.9988, 0.5414], ["Ga", 0.6662, 0.1667, 0.5414], ["Ga", 0.8332, 0.5004, 0.5419], ["Ga", 0.9999, 0.8337, 0.5416], ["Ga", 0.001, 0.3325, 0.5417], ["N", 0.0, 0.5, 0.5281], ["N", 0.1667, 0.8333, 0.5281], ["N", 0.0, 0.0, 0.5281], ["N", 0.1667, 0.3333, 0.5281], ["N", 0.3333, 0.6667, 0.5281], ["N", 0.3333, 0.1667, 0.5281], ["N", 0.5, 0.5, 0.5281], ["N", 0.6667, 0.8333, 0.5281], ["N", 0.5, 0.0, 0.5281], ["N", 0.6667, 0.3333, 0.5281], ["N", 0.8333, 0.6667, 0.5281], ["N", 0.8333, 0.1667, 0.5281], ["Ga", 0.0, 0.5, 0.4864], ["Ga", 0.1667, 0.8333, 0.4864], ["Ga", 0.0, 0.0, 0.4864], ["Ga", 0.1667, 0.3333, 0.4864], ["Ga", 0.3333, 0.6667, 0.4864], ["Ga", 0.3333, 0.1667, 0.4864], ["Ga", 0.5, 0.5, 0.4864], ["Ga", 0.6667, 0.8333, 0.4864], ["Ga", 0.5, 0.0, 0.4864], ["Ga", 0.6667, 0.3333, 0.4864], ["Ga", 0.8333, 0.6667, 0.4864], ["Ga", 0.8333, 0.1667, 0.4864], ["N", 0.1667, 0.6667, 0.4728], ["N", 0.3333, 1.0, 0.4728], ["N", 0.1667, 0.1667, 0.4728], ["N", 0.3333, 0.5, 0.4728], ["N", 0.5, 0.8333, 0.4728], ["N", 0.5, 0.3333, 0.4728], ["N", 0.6667, 0.6667, 0.4728], ["N", 0.8333, 1.0, 0.4728], ["N", 0.6667, 0.1667, 0.4728], ["N", 0.8333, 0.5, 0.4728], ["N", 0.0, 0.8333, 0.4728], ["N", 1.0, 0.3333, 0.4728], ["Ga", 0.1667, 0.6667, 0.4312], ["Ga", 0.3333, 1.0, 0.4312], ["Ga", 0.1667, 0.1667, 0.4312], ["Ga", 0.3333, 0.5, 0.4312], ["Ga", 0.5, 0.8333, 0.4312], ["Ga", 0.5, 0.3333, 0.4312], ["Ga", 0.6667, 0.6667, 0.4312], ["Ga", 0.8333, 1.0, 0.4312], ["Ga", 0.6667, 0.1667, 0.4312], ["Ga", 0.8333, 0.5, 0.4312], ["Ga", 0.0, 0.8333, 0.4312], ["Ga", 1.0, 0.3333, 0.4312], ["N", 0.0, 0.5, 0.4175], ["N", 0.1667, 0.8333, 0.4175], ["N", 0.0, 0.0, 0.4175], ["N", 0.1667, 0.3333, 0.4175], ["N", 0.3333, 0.6667, 0.4175], ["N", 0.3333, 0.1667, 0.4175], ["N", 0.5, 0.5, 0.4175], ["N", 0.6667, 0.8333, 0.4175], ["N", 0.5, 0.0, 0.4175], ["N", 0.6667, 0.3333, 0.4175], ["N", 0.8333, 0.6667, 0.4175], ["N", 0.8333, 0.1667, 0.4175], ["Ga", 0.0, 0.5, 0.3759], ["Ga", 0.1667, 0.8333, 0.3759], ["Ga", 0.0, 0.0, 0.3759], ["Ga", 0.1667, 0.3333, 0.3759], ["Ga", 0.3333, 0.6667, 0.3759], ["Ga", 0.3333, 0.1667, 0.3759], ["Ga", 0.5, 0.5, 0.3759], ["Ga", 0.6667, 0.8333, 0.3759], ["Ga", 0.5, 0.0, 0.3759], ["Ga", 0.6667, 0.3333, 0.3759], ["Ga", 0.8333, 0.6667, 0.3759], ["Ga", 0.8333, 0.1667, 0.3759], ["N", 0.1667, 0.6667, 0.3623], ["N", 0.3333, 1.0, 0.3623], ["N", 0.1667, 0.1667, 0.3623], ["N", 0.3333, 0.5, 0.3623], ["N", 0.5, 0.8333, 0.3623], ["N", 0.5, 0.3333, 0.3623], ["N", 0.6667, 0.6667, 0.3623], ["N", 0.8333, 1.0, 0.3623], ["N", 0.6667, 0.1667, 0.3623], ["N", 0.8333, 0.5, 0.3623], ["N", 0.0, 0.8333, 0.3623], ["N", 1.0, 0.3333, 0.3623], ["H", 0.3333, 1.0, 0.3406], ["H", 0.1667, 0.1667, 0.3406], ["H", 0.3333, 0.5, 0.3406], ["H", 0.5, 0.8333, 0.3406], ["H", 0.6667, 0.6667, 0.3406], ["H", 0.6667, 0.1667, 0.3406], ["H", 0.8333, 0.5, 0.3406], ["H", 0.0, 0.8333, 0.3406], ["H", 1.0, 0.3333, 0.3406], ["Ga", 0.999, 0.4956, 0.9994], ["Ga", 0.1705, 0.8299, 1.0], ["Ga", 0.001, 0.998, 0.9993], ["Ga", 0.1699, 0.3307, 0.0016], ["Ga", 0.3311, 0.662, 0.0006], ["Ga", 0.335, 0.1631, 0.9991], ["Ga", 0.5012, 0.4958, 0.001], ["Ga", 0.6739, 0.8338, 0.0007], ["Ga", 0.5011, 0.9928, 0.0003], ["Ga", 0.6692, 0.3316, 0.0001], ["Ga", 0.8336, 0.6624, 0.999], ["Ga", 0.8363, 0.1654, 0.9993], ["N", 0.1645, 0.661, 0.0137], ["N", 0.3348, 0.9954, 0.0138], ["N", 0.1684, 0.1629, 0.0132], ["N", 0.3354, 0.4984, 0.0139], ["N", 0.5015, 0.8269, 0.0137], ["N", 0.502, 0.3302, 0.014], ["N", 0.6692, 0.6642, 0.0133], ["N", 0.8375, 0.0014, 0.0141], ["N", 0.6687, 0.1633, 0.0132], ["N", 0.8348, 0.4979, 0.0135], ["N", 0.0014, 0.8302, 0.0128], ["N", 0.0017, 0.3319, 0.0137], ["Ga", 0.1661, 0.6659, 0.0552], ["Ga", 0.3335, 0.9995, 0.055], ["Ga", 0.167, 0.1656, 0.055], ["Ga", 0.3338, 0.5002, 0.0554], ["Ga", 0.5003, 0.8327, 0.0552], ["Ga", 0.5002, 0.3325, 0.0552], ["Ga", 0.6674, 0.6664, 0.055], ["Ga", 0.8343, 0.0008, 0.0553], ["Ga", 0.6672, 0.1663, 0.0549], ["Ga", 0.8337, 0.4999, 0.055], ["Ga", 0.0002, 0.8329, 0.0546], ["Ga", 0.9998, 0.3332, 0.0551], ["N", 0.0, 0.5, 0.0689], ["N", 0.1667, 0.8333, 0.0689], ["N", 0.0, 0.0, 0.0689], ["N", 0.1667, 0.3333, 0.0689], ["N", 0.3333, 0.6667, 0.0689], ["N", 0.3333, 0.1667, 0.0689], ["N", 0.5, 0.5, 0.0689], ["N", 0.6667, 0.8333, 0.0689], ["N", 0.5, 0.0, 0.0689], ["N", 0.6667, 0.3333, 0.0689], ["N", 0.8333, 0.6667, 0.0689], ["N", 0.8333, 0.1667, 0.0689], ["Ga", 0.0, 0.5, 0.1105], ["Ga", 0.1667, 0.8333, 0.1105], ["Ga", 0.0, 0.0, 0.1105], ["Ga", 0.1667, 0.3333, 0.1105], ["Ga", 0.3333, 0.6667, 0.1105], ["Ga", 0.3333, 0.1667, 0.1105], ["Ga", 0.5, 0.5, 0.1105], ["Ga", 0.6667, 0.8333, 0.1105], ["Ga", 0.5, 0.0, 0.1105], ["Ga", 0.6667, 0.3333, 0.1105], ["Ga", 0.8333, 0.6667, 0.1105], ["Ga", 0.8333, 0.1667, 0.1105], ["N", 0.1667, 0.6667, 0.1241], ["N", 0.3333, 1.0, 0.1241], ["N", 0.1667, 0.1667, 0.1241], ["N", 0.3333, 0.5, 0.1241], ["N", 0.5, 0.8333, 0.1241], ["N", 0.5, 0.3333, 0.1241], ["N", 0.6667, 0.6667, 0.1241], ["N", 0.8333, 1.0, 0.1241], ["N", 0.6667, 0.1667, 0.1241], ["N", 0.8333, 0.5, 0.1241], ["N", 0.0, 0.8333, 0.1241], ["N", 1.0, 0.3333, 0.1241], ["Ga", 0.1667, 0.6667, 0.1658], ["Ga", 0.3333, 1.0, 0.1658], ["Ga", 0.1667, 0.1667, 0.1658], ["Ga", 0.3333, 0.5, 0.1658], ["Ga", 0.5, 0.8333, 0.1658], ["Ga", 0.5, 0.3333, 0.1658], ["Ga", 0.6667, 0.6667, 0.1658], ["Ga", 0.8333, 1.0, 0.1658], ["Ga", 0.6667, 0.1667, 0.1658], ["Ga", 0.8333, 0.5, 0.1658], ["Ga", 0.0, 0.8333, 0.1658], ["Ga", 1.0, 0.3333, 0.1658], ["N", 0.0, 0.5, 0.1794], ["N", 0.1667, 0.8333, 0.1794], ["N", 0.0, 0.0, 0.1794], ["N", 0.1667, 0.3333, 0.1794], ["N", 0.3333, 0.6667, 0.1794], ["N", 0.3333, 0.1667, 0.1794], ["N", 0.5, 0.5, 0.1794], ["N", 0.6667, 0.8333, 0.1794], ["N", 0.5, 0.0, 0.1794], ["N", 0.6667, 0.3333, 0.1794], ["N", 0.8333, 0.6667, 0.1794], ["N", 0.8333, 0.1667, 0.1794], ["Ga", 0.0, 0.5, 0.221], ["Ga", 0.1667, 0.8333, 0.221], ["Ga", 0.0, 0.0, 0.221], ["Ga", 0.1667, 0.3333, 0.221], ["Ga", 0.3333, 0.6667, 0.221], ["Ga", 0.3333, 0.1667, 0.221], ["Ga", 0.5, 0.5, 0.221], ["Ga", 0.6667, 0.8333, 0.221], ["Ga", 0.5, 0.0, 0.221], ["Ga", 0.6667, 0.3333, 0.221], ["Ga", 0.8333, 0.6667, 0.221], ["Ga", 0.8333, 0.1667, 0.221], ["N", 0.1667, 0.6667, 0.2346], ["N", 0.3333, 1.0, 0.2346], ["N", 0.1667, 0.1667, 0.2346], ["N", 0.3333, 0.5, 0.2346], ["N", 0.5, 0.8333, 0.2346], ["N", 0.5, 0.3333, 0.2346], ["N", 0.6667, 0.6667, 0.2346], ["N", 0.8333, 1.0, 0.2346], ["N", 0.6667, 0.1667, 0.2346], ["N", 0.8333, 0.5, 0.2346], ["N", 0.0, 0.8333, 0.2346], ["N", 1.0, 0.3333, 0.2346], ["H", 0.3333, 1.0, 0.2563], ["H", 0.1667, 0.1667, 0.2563], ["H", 0.3333, 0.5, 0.2563], ["H", 0.5, 0.8333, 0.2563], ["H", 0.6667, 0.6667, 0.2563], ["H", 0.6667, 0.1667, 0.2563], ["H", 0.8333, 0.5, 0.2563], ["H", 0.0, 0.8333, 0.2563], ["H", 1.0, 0.3333, 0.2563], ["O", 0.9717, 0.0049, 0.6354], ["O", 0.7051, 0.2645, 0.6904], ["O", 0.5267, 0.6603, 0.9152], ["O", 0.8002, 0.4946, 0.7405], ["O", 0.7443, 0.5948, 0.6918], ["O", 0.0319, 0.635, 0.7925], ["O", 0.3632, 0.0659, 0.8419], ["O", 0.8722, 0.1788, 0.9597], ["O", 0.6397, 0.3927, 0.8488], ["Sc", 0.7388, 0.7462, 0.7165], ["Nb", 0.3758, 0.6587, 0.8317], ["O", 0.683, 0.9939, 0.6848], ["O", 0.9364, 0.9003, 0.9059], ["O", 0.3487, 0.8121, 0.9124], ["O", 0.2219, 0.9791, 0.7938], ["Nb", 0.0386, 0.3339, 0.9385], ["O", 0.1021, 0.1695, 0.7982], ["Sc", 0.2558, 0.1595, 0.8207], ["Sc", 0.6276, 0.4024, 0.7141], ["O", 0.3058, 0.5785, 0.7401], ["O", 0.1605, 0.089, 0.6806], ["O", 0.0006, 0.5249, 0.6831], ["Nb", 0.1038, 0.8095, 0.8117], ["Sc", 0.2804, 0.8457, 0.7183], ["Nb", 0.9757, 0.1554, 0.7721], ["O", 0.9827, 0.9757, 0.9602], ["O", 0.4679, 0.2945, 0.6831], ["O", 0.099, 0.8017, 0.689], ["O", 0.5263, 0.0516, 0.7917], ["Sc", 0.8225, 0.4851, 0.9345], ["O", 0.6621, 0.96, 0.9131], ["Nb", 0.979, 0.9291, 0.867], ["O", 0.2739, 0.5737, 0.7997], ["O", 0.803, 0.9958, 0.7872], ["Sc", 0.8569, 0.6328, 0.773], ["O", 0.3009, 0.7241, 0.6863], ["O", 0.1047, 0.115, 0.8585], ["O", 0.6223, 0.1248, 0.857], ["Sc", 0.0093, 0.8671, 0.6566], ["O", 0.9478, 0.2123, 0.6817], ["O", 0.5325, 0.5098, 0.7298], ["O", 0.0148, 0.3392, 0.7673], ["Sc", 0.4965, 0.8505, 0.6625], ["O", 0.3585, 0.169, 0.6357], ["O", 0.1704, 0.3386, 0.962], ["Sc", 0.1443, 0.547, 0.7674], ["O", 0.6377, 0.4437, 0.9097], ["O", 0.8395, 0.651, 0.9591], ["O", 0.4212, 0.2617, 0.7934], ["Sc", 0.5265, 0.9692, 0.8895], ["O", 0.5085, 0.9861, 0.961], ["Nb", 0.6512, 0.2914, 0.8789], ["O", 0.6804, 0.3295, 0.9606], ["O", 0.3327, 0.3617, 0.9056], ["Sc", 0.8745, 0.3392, 0.6596], ["O", 0.1477, 0.5034, 0.9161], ["Sc", 0.4009, 0.108, 0.7674], ["Sc", 0.078, 0.9744, 0.7195], ["Nb", 0.6143, 0.9246, 0.767], ["O", 0.8303, 0.158, 0.6344], ["O", 0.001, 0.2009, 0.911], ["O", 0.1225, 0.6768, 0.738], ["O", 0.0264, 0.0967, 0.7399], ["Sc", 0.5251, 0.1738, 0.658], ["O", 0.2536, 1.0, 0.7355], ["Sc", 0.2208, 0.3362, 0.872], ["O", 0.6542, 0.829, 0.6382], ["O", 0.9391, 0.809, 0.8003], ["O", 0.9901, 0.4792, 0.9588], ["O", 0.5498, 0.8237, 0.8013], ["Nb", 0.8534, 0.0466, 0.6647], ["O", 0.1591, 0.8075, 0.9603], ["Nb", 0.4581, 0.9853, 0.8286], ["O", 0.5523, 0.2102, 0.7366], ["Sc", 0.8457, 0.0087, 0.9347], ["O", 0.8455, 0.7037, 0.6362], ["O", 0.4726, 0.9273, 0.7414], ["O", 0.7401, 0.0961, 0.743], ["O", 0.4578, 0.0061, 0.69], ["O", 0.6907, 0.8564, 0.9619], ["Nb", 0.4078, 0.5535, 0.713], ["O", 0.2017, 0.303, 0.6358], ["Nb", 0.1516, 0.6646, 0.6592], ["O", 0.4937, 0.4856, 0.962], ["Nb", 0.1883, 0.6808, 0.9318], ["O", 0.0208, 0.6706, 0.9169], ["O", 0.292, 0.4014, 0.6907], ["Sc", 0.9524, 0.6261, 0.7136], ["O", 0.0323, 0.498, 0.6337], ["Sc", 0.9978, 0.8193, 0.9411], ["O", 0.5041, 0.9997, 0.6358], ["O", 0.3464, 0.3367, 0.8424], ["Nb", 0.2918, 0.2591, 0.6645], ["Nb", 0.4983, 0.4882, 0.9231], ["O", 0.2879, 0.8036, 0.8206], ["O", 0.6876, 0.5913, 0.7946], ["Sc", 0.7155, 0.7776, 0.8108], ["Sc", 0.5177, 0.8123, 0.9413], ["O", 0.8778, 0.895, 0.6867], ["O", 0.9139, 0.7771, 0.7369], ["O", 0.3204, 0.6748, 0.9611], ["O", 0.5093, 0.4944, 0.6369], ["O", 0.4754, 0.8496, 0.8544], ["O", 0.1372, 0.8015, 0.6351], ["O", 0.5286, 0.6223, 0.8311], ["O", 0.5499, 0.6992, 0.689], ["O", 0.8158, 0.3607, 0.8986], ["O", 0.3536, 0.1571, 0.9612], ["Sc", 0.5088, 0.1548, 0.9454], ["Sc", 0.6596, 0.6496, 0.6558], ["O", 0.8171, 0.8662, 0.8476], ["O", 0.2657, 0.53, 0.8583], ["O", 0.3161, 0.6907, 0.6357], ["O", 0.6378, 0.7967, 0.7468], ["Sc", 0.5322, 0.4372, 0.8198], ["Nb", 0.6171, 0.105, 0.7158], ["O", 0.5094, 0.1437, 0.9027], ["O", 0.6998, 0.32, 0.6363], ["O", 0.0656, 0.8321, 0.8516]]}, "structure_after_r2scan": {"lattice_angstrom": [[9.567, 5.524, 0.0], [-9.567, 5.524, 0.0], [0.0, 0.0, 47.004]], "sites_fractional": [["Ga", 0.0035, 0.4996, 0.5946], ["Ga", 0.1646, 0.8329, 0.5955], ["Ga", 0.9954, 0.0059, 0.5965], ["Ga", 0.169, 0.3331, 0.5978], ["Ga", 0.3318, 0.6681, 0.5966], ["Ga", 0.3338, 0.1677, 0.5968], ["Ga", 0.4978, 0.4985, 0.5981], ["Ga", 0.6634, 0.8347, 0.5983], ["Ga", 0.5003, 0.0012, 0.597], ["Ga", 0.6708, 0.3358, 0.5977], ["Ga", 0.834, 0.6723, 0.5977], ["Ga", 0.8297, 0.166, 0.5952], ["N", 0.1666, 0.6688, 0.5821], ["N", 0.3318, 0.9995, 0.5837], ["N", 0.1669, 0.1663, 0.5832], ["N", 0.3326, 0.5016, 0.5838], ["N", 0.4986, 0.834, 0.5834], ["N", 0.5024, 0.3344, 0.5837], ["N", 0.6651, 0.6681, 0.5841], ["N", 0.8278, 0.9987, 0.5827], ["N", 0.665, 0.1681, 0.5825], ["N", 0.8363, 0.5051, 0.5841], ["N", 0.0002, 0.8389, 0.5837], ["N", 0.0015, 0.3308, 0.583], ["Ga", 0.1673, 0.6673, 0.541], ["Ga", 0.3335, 0.0002, 0.5419], ["Ga", 0.1668, 0.1667, 0.5418], ["Ga", 0.3334, 0.5002, 0.5422], ["Ga", 0.5003, 0.8336, 0.542], ["Ga", 0.5007, 0.3339, 0.5422], ["Ga", 0.6661, 0.667, 0.5424], ["Ga", 0.832, 0.9992, 0.5415], ["Ga", 0.6661, 0.1669, 0.5415], ["Ga", 0.8331, 0.5008, 0.5421], ["Ga", 0.9997, 0.8341, 0.5419], ["Ga", 0.0008, 0.3325, 0.5415], ["N", 0.0, 0.5, 0.5281], ["N", 0.1667, 0.8333, 0.5281], ["N", 0.0, 0.0, 0.5281], ["N", 0.1667, 0.3333, 0.5281], ["N", 0.3333, 0.6667, 0.5281], ["N", 0.3333, 0.1667, 0.5281], ["N", 0.5, 0.5, 0.5281], ["N", 0.6667, 0.8333, 0.5281], ["N", 0.5, 0.0, 0.5281], ["N", 0.6667, 0.3333, 0.5281], ["N", 0.8333, 0.6667, 0.5281], ["N", 0.8333, 0.1667, 0.5281], ["Ga", 0.0, 0.5, 0.4864], ["Ga", 0.1667, 0.8333, 0.4864], ["Ga", 0.0, 0.0, 0.4864], ["Ga", 0.1667, 0.3333, 0.4864], ["Ga", 0.3333, 0.6667, 0.4864], ["Ga", 0.3333, 0.1667, 0.4864], ["Ga", 0.5, 0.5, 0.4864], ["Ga", 0.6667, 0.8333, 0.4864], ["Ga", 0.5, 0.0, 0.4864], ["Ga", 0.6667, 0.3333, 0.4864], ["Ga", 0.8333, 0.6667, 0.4864], ["Ga", 0.8333, 0.1667, 0.4864], ["N", 0.1667, 0.6667, 0.4728], ["N", 0.3333, 1.0, 0.4728], ["N", 0.1667, 0.1667, 0.4728], ["N", 0.3333, 0.5, 0.4728], ["N", 0.5, 0.8333, 0.4728], ["N", 0.5, 0.3333, 0.4728], ["N", 0.6667, 0.6667, 0.4728], ["N", 0.8333, 1.0, 0.4728], ["N", 0.6667, 0.1667, 0.4728], ["N", 0.8333, 0.5, 0.4728], ["N", 0.0, 0.8333, 0.4728], ["N", 1.0, 0.3333, 0.4728], ["Ga", 0.1667, 0.6667, 0.4312], ["Ga", 0.3333, 1.0, 0.4312], ["Ga", 0.1667, 0.1667, 0.4312], ["Ga", 0.3333, 0.5, 0.4312], ["Ga", 0.5, 0.8333, 0.4312], ["Ga", 0.5, 0.3333, 0.4312], ["Ga", 0.6667, 0.6667, 0.4312], ["Ga", 0.8333, 1.0, 0.4312], ["Ga", 0.6667, 0.1667, 0.4312], ["Ga", 0.8333, 0.5, 0.4312], ["Ga", 0.0, 0.8333, 0.4312], ["Ga", 1.0, 0.3333, 0.4312], ["N", 0.0, 0.5, 0.4175], ["N", 0.1667, 0.8333, 0.4175], ["N", 0.0, 0.0, 0.4175], ["N", 0.1667, 0.3333, 0.4175], ["N", 0.3333, 0.6667, 0.4175], ["N", 0.3333, 0.1667, 0.4175], ["N", 0.5, 0.5, 0.4175], ["N", 0.6667, 0.8333, 0.4175], ["N", 0.5, 0.0, 0.4175], ["N", 0.6667, 0.3333, 0.4175], ["N", 0.8333, 0.6667, 0.4175], ["N", 0.8333, 0.1667, 0.4175], ["Ga", 0.0, 0.5, 0.3759], ["Ga", 0.1667, 0.8333, 0.3759], ["Ga", 0.0, 0.0, 0.3759], ["Ga", 0.1667, 0.3333, 0.3759], ["Ga", 0.3333, 0.6667, 0.3759], ["Ga", 0.3333, 0.1667, 0.3759], ["Ga", 0.5, 0.5, 0.3759], ["Ga", 0.6667, 0.8333, 0.3759], ["Ga", 0.5, 0.0, 0.3759], ["Ga", 0.6667, 0.3333, 0.3759], ["Ga", 0.8333, 0.6667, 0.3759], ["Ga", 0.8333, 0.1667, 0.3759], ["N", 0.1667, 0.6667, 0.3623], ["N", 0.3333, 1.0, 0.3623], ["N", 0.1667, 0.1667, 0.3623], ["N", 0.3333, 0.5, 0.3623], ["N", 0.5, 0.8333, 0.3623], ["N", 0.5, 0.3333, 0.3623], ["N", 0.6667, 0.6667, 0.3623], ["N", 0.8333, 1.0, 0.3623], ["N", 0.6667, 0.1667, 0.3623], ["N", 0.8333, 0.5, 0.3623], ["N", 0.0, 0.8333, 0.3623], ["N", 1.0, 0.3333, 0.3623], ["H", 0.3333, 1.0, 0.3406], ["H", 0.1667, 0.1667, 0.3406], ["H", 0.3333, 0.5, 0.3406], ["H", 0.5, 0.8333, 0.3406], ["H", 0.6667, 0.6667, 0.3406], ["H", 0.6667, 0.1667, 0.3406], ["H", 0.8333, 0.5, 0.3406], ["H", 0.0, 0.8333, 0.3406], ["H", 1.0, 0.3333, 0.3406], ["Ga", 0.9976, 0.4975, 0.9994], ["Ga", 0.1686, 0.8319, 0.9999], ["Ga", 0.9994, 0.9996, 0.9994], ["Ga", 0.169, 0.3328, 0.0019], ["Ga", 0.3299, 0.6644, 0.0003], ["Ga", 0.3339, 0.1652, 0.9993], ["Ga", 0.4996, 0.4977, 0.0009], ["Ga", 0.6721, 0.8359, 0.0005], ["Ga", 0.4999, 0.9956, 0.0005], ["Ga", 0.6687, 0.3341, 0.0002], ["Ga", 0.8325, 0.6645, 0.9989], ["Ga", 0.8354, 0.1674, 0.9998], ["N", 0.1634, 0.6631, 0.0136], ["N", 0.3334, 0.9971, 0.0138], ["N", 0.1671, 0.1647, 0.0134], ["N", 0.3344, 0.5009, 0.014], ["N", 0.5001, 0.8291, 0.0136], ["N", 0.5015, 0.3326, 0.014], ["N", 0.6681, 0.6663, 0.0131], ["N", 0.8361, 0.0028, 0.0142], ["N", 0.6681, 0.1658, 0.0133], ["N", 0.8343, 0.5003, 0.0134], ["N", 0.0001, 0.8318, 0.0129], ["N", 0.001, 0.3342, 0.0138], ["Ga", 0.1659, 0.6662, 0.0551], ["Ga", 0.3332, 0.9996, 0.055], ["Ga", 0.1667, 0.1658, 0.055], ["Ga", 0.3337, 0.5006, 0.0554], ["Ga", 0.5001, 0.8328, 0.0551], ["Ga", 0.5002, 0.3329, 0.0552], ["Ga", 0.6673, 0.6668, 0.0549], ["Ga", 0.8341, 0.0009, 0.0553], ["Ga", 0.667, 0.1666, 0.0549], ["Ga", 0.8336, 0.5003, 0.055], ["Ga", 1.0, 0.8331, 0.0546], ["Ga", 0.9997, 0.3336, 0.0552], ["N", 0.0, 0.5, 0.0689], ["N", 0.1667, 0.8333, 0.0689], ["N", 0.0, 0.0, 0.0689], ["N", 0.1667, 0.3333, 0.0689], ["N", 0.3333, 0.6667, 0.0689], ["N", 0.3333, 0.1667, 0.0689], ["N", 0.5, 0.5, 0.0689], ["N", 0.6667, 0.8333, 0.0689], ["N", 0.5, 0.0, 0.0689], ["N", 0.6667, 0.3333, 0.0689], ["N", 0.8333, 0.6667, 0.0689], ["N", 0.8333, 0.1667, 0.0689], ["Ga", 0.0, 0.5, 0.1105], ["Ga", 0.1667, 0.8333, 0.1105], ["Ga", 0.0, 0.0, 0.1105], ["Ga", 0.1667, 0.3333, 0.1105], ["Ga", 0.3333, 0.6667, 0.1105], ["Ga", 0.3333, 0.1667, 0.1105], ["Ga", 0.5, 0.5, 0.1105], ["Ga", 0.6667, 0.8333, 0.1105], ["Ga", 0.5, 0.0, 0.1105], ["Ga", 0.6667, 0.3333, 0.1105], ["Ga", 0.8333, 0.6667, 0.1105], ["Ga", 0.8333, 0.1667, 0.1105], ["N", 0.1667, 0.6667, 0.1241], ["N", 0.3333, 1.0, 0.1241], ["N", 0.1667, 0.1667, 0.1241], ["N", 0.3333, 0.5, 0.1241], ["N", 0.5, 0.8333, 0.1241], ["N", 0.5, 0.3333, 0.1241], ["N", 0.6667, 0.6667, 0.1241], ["N", 0.8333, 1.0, 0.1241], ["N", 0.6667, 0.1667, 0.1241], ["N", 0.8333, 0.5, 0.1241], ["N", 0.0, 0.8333, 0.1241], ["N", 1.0, 0.3333, 0.1241], ["Ga", 0.1667, 0.6667, 0.1658], ["Ga", 0.3333, 1.0, 0.1658], ["Ga", 0.1667, 0.1667, 0.1658], ["Ga", 0.3333, 0.5, 0.1658], ["Ga", 0.5, 0.8333, 0.1658], ["Ga", 0.5, 0.3333, 0.1658], ["Ga", 0.6667, 0.6667, 0.1658], ["Ga", 0.8333, 1.0, 0.1658], ["Ga", 0.6667, 0.1667, 0.1658], ["Ga", 0.8333, 0.5, 0.1658], ["Ga", 0.0, 0.8333, 0.1658], ["Ga", 1.0, 0.3333, 0.1658], ["N", 0.0, 0.5, 0.1794], ["N", 0.1667, 0.8333, 0.1794], ["N", 0.0, 0.0, 0.1794], ["N", 0.1667, 0.3333, 0.1794], ["N", 0.3333, 0.6667, 0.1794], ["N", 0.3333, 0.1667, 0.1794], ["N", 0.5, 0.5, 0.1794], ["N", 0.6667, 0.8333, 0.1794], ["N", 0.5, 0.0, 0.1794], ["N", 0.6667, 0.3333, 0.1794], ["N", 0.8333, 0.6667, 0.1794], ["N", 0.8333, 0.1667, 0.1794], ["Ga", 0.0, 0.5, 0.221], ["Ga", 0.1667, 0.8333, 0.221], ["Ga", 0.0, 0.0, 0.221], ["Ga", 0.1667, 0.3333, 0.221], ["Ga", 0.3333, 0.6667, 0.221], ["Ga", 0.3333, 0.1667, 0.221], ["Ga", 0.5, 0.5, 0.221], ["Ga", 0.6667, 0.8333, 0.221], ["Ga", 0.5, 0.0, 0.221], ["Ga", 0.6667, 0.3333, 0.221], ["Ga", 0.8333, 0.6667, 0.221], ["Ga", 0.8333, 0.1667, 0.221], ["N", 0.1667, 0.6667, 0.2346], ["N", 0.3333, 1.0, 0.2346], ["N", 0.1667, 0.1667, 0.2346], ["N", 0.3333, 0.5, 0.2346], ["N", 0.5, 0.8333, 0.2346], ["N", 0.5, 0.3333, 0.2346], ["N", 0.6667, 0.6667, 0.2346], ["N", 0.8333, 1.0, 0.2346], ["N", 0.6667, 0.1667, 0.2346], ["N", 0.8333, 0.5, 0.2346], ["N", 0.0, 0.8333, 0.2346], ["N", 1.0, 0.3333, 0.2346], ["H", 0.3333, 1.0, 0.2563], ["H", 0.1667, 0.1667, 0.2563], ["H", 0.3333, 0.5, 0.2563], ["H", 0.5, 0.8333, 0.2563], ["H", 0.6667, 0.6667, 0.2563], ["H", 0.6667, 0.1667, 0.2563], ["H", 0.8333, 0.5, 0.2563], ["H", 0.0, 0.8333, 0.2563], ["H", 1.0, 0.3333, 0.2563], ["O", 0.9695, 0.0123, 0.6358], ["O", 0.7005, 0.2779, 0.6911], ["O", 0.5216, 0.6657, 0.9156], ["O", 0.7931, 0.5092, 0.7405], ["O", 0.737, 0.6109, 0.6923], ["O", 0.0146, 0.6502, 0.7915], ["O", 0.3427, 0.0834, 0.8429], ["O", 0.8706, 0.1833, 0.9603], ["O", 0.619, 0.4034, 0.8494], ["Sc", 0.732, 0.7661, 0.7162], ["Nb", 0.3549, 0.6713, 0.8316], ["O", 0.6792, 0.0067, 0.6848], ["O", 0.9261, 0.9074, 0.9063], ["O", 0.3442, 0.819, 0.9127], ["O", 0.2049, 0.9936, 0.7943], ["Nb", 0.0368, 0.3383, 0.9393], ["O", 0.0772, 0.1798, 0.7973], ["Sc", 0.2321, 0.1746, 0.8203], ["Sc", 0.6214, 0.4169, 0.7142], ["O", 0.2914, 0.5851, 0.7404], ["O", 0.1566, 0.1134, 0.6819], ["O", 0.9929, 0.5456, 0.6816], ["Nb", 0.0854, 0.8223, 0.8115], ["Sc", 0.2698, 0.8642, 0.718], ["Nb", 0.9508, 0.1647, 0.771], ["O", 0.9784, 0.9775, 0.9606], ["O", 0.4659, 0.3078, 0.6827], ["O", 0.0865, 0.8324, 0.6924], ["O", 0.505, 0.0622, 0.7923], ["Sc", 0.8162, 0.489, 0.9342], ["O", 0.6572, 0.9686, 0.9131], ["Nb", 0.9621, 0.9434, 0.8672], ["O", 0.2515, 0.5857, 0.7998], ["O", 0.7799, 0.004, 0.7878], ["Sc", 0.8376, 0.6462, 0.7732], ["O", 0.2919, 0.7398, 0.6857], ["O", 0.0858, 0.1297, 0.8583], ["O", 0.6033, 0.1335, 0.856], ["Sc", 0.9988, 0.8716, 0.6573], ["O", 0.943, 0.2278, 0.6823], ["O", 0.5213, 0.5171, 0.7305], ["O", 0.9928, 0.3495, 0.7666], ["Sc", 0.4945, 0.8593, 0.6629], ["O", 0.3516, 0.1743, 0.6362], ["O", 0.1694, 0.3425, 0.9625], ["Sc", 0.1264, 0.5576, 0.7667], ["O", 0.6236, 0.4433, 0.9104], ["O", 0.8374, 0.6547, 0.959], ["O", 0.4015, 0.2769, 0.7936], ["Sc", 0.5214, 0.978, 0.889], ["O", 0.5063, 0.9922, 0.9614], ["Nb", 0.6361, 0.3011, 0.8785], ["O", 0.6796, 0.3341, 0.9607], ["O", 0.3203, 0.3702, 0.9052], ["Sc", 0.8682, 0.3504, 0.6602], ["O", 0.1439, 0.5065, 0.9163], ["Sc", 0.387, 0.1258, 0.7679], ["Sc", 0.0685, 0.9881, 0.7194], ["Nb", 0.596, 0.9303, 0.7671], ["O", 0.8267, 0.1665, 0.6345], ["O", 0.994, 0.2073, 0.9113], ["O", 0.1157, 0.6926, 0.7373], ["O", 0.0021, 0.1033, 0.7395], ["Sc", 0.5188, 0.1821, 0.6581], ["O", 0.2447, 0.0179, 0.7362], ["Sc", 0.2028, 0.35, 0.8724], ["O", 0.6482, 0.834, 0.6381], ["O", 0.919, 0.8208, 0.8008], ["O", 0.9866, 0.4822, 0.9587], ["O", 0.5252, 0.8269, 0.8003], ["Nb", 0.8513, 0.0615, 0.6652], ["O", 0.1534, 0.8099, 0.9603], ["Nb", 0.4346, 0.0007, 0.8292], ["O", 0.5446, 0.225, 0.7371], ["Sc", 0.8407, 0.0129, 0.9348], ["O", 0.8377, 0.7079, 0.6366], ["O", 0.4605, 0.9407, 0.7411], ["O", 0.7281, 0.1062, 0.7436], ["O", 0.4523, 0.0213, 0.6901], ["O", 0.6858, 0.862, 0.9618], ["Nb", 0.4004, 0.5662, 0.7142], ["O", 0.1968, 0.3132, 0.6357], ["Nb", 0.151, 0.6652, 0.6573], ["O", 0.4865, 0.4876, 0.9621], ["Nb", 0.184, 0.6848, 0.9316], ["O", 0.0169, 0.6742, 0.9168], ["O", 0.2907, 0.4183, 0.6905], ["Sc", 0.9448, 0.6447, 0.7139], ["O", 0.0328, 0.4943, 0.6334], ["Sc", 0.9933, 0.8241, 0.9405], ["O", 0.4995, 0.0055, 0.636], ["O", 0.3249, 0.3518, 0.842], ["Nb", 0.29, 0.275, 0.6645], ["Nb", 0.4861, 0.4913, 0.9232], ["O", 0.2658, 0.8156, 0.8215], ["O", 0.6677, 0.6041, 0.7951], ["Sc", 0.6958, 0.7881, 0.8119], ["Sc", 0.5136, 0.8201, 0.941], ["O", 0.8715, 0.9085, 0.6865], ["O", 0.8994, 0.7895, 0.7378], ["O", 0.3174, 0.6798, 0.9609], ["O", 0.5022, 0.4981, 0.637], ["O", 0.4563, 0.8618, 0.8537], ["O", 0.1322, 0.8035, 0.6361], ["O", 0.5096, 0.6356, 0.8321], ["O", 0.5406, 0.709, 0.6889], ["O", 0.8038, 0.3705, 0.8967], ["O", 0.3511, 0.1613, 0.9614], ["Sc", 0.5067, 0.1602, 0.9455], ["Sc", 0.6504, 0.6559, 0.6561], ["O", 0.7982, 0.8811, 0.8487], ["O", 0.246, 0.5442, 0.8584], ["O", 0.3156, 0.6897, 0.6355], ["O", 0.6189, 0.8036, 0.7459], ["Sc", 0.5114, 0.4504, 0.8202], ["Nb", 0.6078, 0.1196, 0.7165], ["O", 0.5022, 0.1481, 0.9031], ["O", 0.6954, 0.3263, 0.6365], ["O", 0.0452, 0.846, 0.8513]]}, "definitions": "The barrier for holes is the channel's valence edge less the insulator's, and that for electrons is the insulator's conduction edge less the channel's. By our own rule, the glass's valence edge passes over one filled level for every 20 anions, which in oxides usually puts it 0.2 to 0.7 eV under the highest, and with nitrogen can put it further. Its conduction edge passes over up to as many empty levels that are spread over fewer than ten atoms.", "notes_on_the_results": {"known_limit": "Against 12 measured cases on GaN and SiC, ten of this method's conduction edges were within about 0.8 eV, as often high as low. MgO's was about 3 eV too low, and that of an oxide of Al and Ti 1.5 eV too high. So a change in the barrier for electrons between insulators was no better than predicting none. "}, "run_times": ["r²SCAN and HSE06 on the channel's crystal (4 atoms): 11 s on 16 vCPUs (Intel Xeon).", "melt, quench and vibrations of the glass with PET-MAD, 6 runs (104 atoms): 2,080 to 2,595 s each on 4 vCPUs (AMD EPYC).", "r²SCAN relaxation of the glass in the DFT code, 6 runs (104 atoms): 195 to 730 s each on 16 vCPUs (AMD EPYC, Intel Xeon).", "levels of the glass in the DFT code, once with HSE06 and twice with dielectric-dependent PBE0, 6 runs (104 atoms): 246 to 1,120 s each on 16 vCPUs (AMD EPYC, Intel Xeon).", "melt and quench of the insulator on the channel with PET-MAD, 10 runs (287 atoms): 770 to 1,794 s each on 16 vCPUs (AMD EPYC, Intel Xeon).", "r²SCAN relaxation of the stack in the DFT code, 10 runs (377 atoms): 385 to 1,036 s each on 16 vCPUs (AMD EPYC, Intel Xeon)."]}